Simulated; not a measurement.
{"formula": "Nb8O3(PO4)(P2O7)7", "space_group": "P1", "property": "effective masses", "method": {"name": "r²SCAN without spin–orbit coupling or phonons, as the bare bands' conductivity masses, averaged over each edge's carriers at 300 K", "program": "The DFT code and BoltzTraP2 26.3.1"}, "notes": ["A carrier's mass is the harmonic mean over directions.", "The distance to the next band is the least at one k-point, among the states within 0.1 eV of the edge.", "A density-of-states mass is that of one band with both spins which would hold as many carriers.", "The moments are held in their order, which a real crystal may have lost at 300 K. Another order, even of nearly the same energy, can halve or double a heavy mass.", "Values are capped at 50 mₑ. A heavier mass is only rough, and the interpolation's noise can make it far too light.", "Coordinates of k are in the reciprocal axes of the conventional cell.", "The remaining notes are on the crystal's structure and ground state.", "r²SCAN can choose the wrong magnetic order, or give one to a crystal that really has none."], "caution": "Some of these results are doubtful; see the notes after them.", "values": {"electron_mass_mₑ": 6.3, "electron_masses_by_direction_mₑ": {"at 3° from a": 3.1, "at 12° from the normal to the ac plane": 9.4, "at 7° from the normal to the ab plane": 24}, "electron_density_of_states_mass_mₑ": 5.1, "effective_density_of_conduction_states_at_300_K_per_cm3": 2.9e+20, "conduction_bottom_at": "zone-boundary point k = (0, 0.5, 0.5)", "distance_to_the_next_conduction_band_of_its_spin_eV": 0.0, "distance_to_the_conduction_bottom_of_the_other_spin_eV": 0.04, "hole_mass_mₑ": 7.6, "hole_masses_by_direction_mₑ": {"along a": 3.1, "along [01−1]": 15, "along [1−1−1]": "over 50"}, "hole_density_of_states_mass_mₑ": 4.3, "effective_density_of_valence_states_at_300_K_per_cm3": 2.2e+20, "valence_top_at": "zone-boundary point k = (0.5, 0.5, 0)", "distance_to_the_next_valence_band_of_its_spin_eV": 0.1, "distance_to_the_valence_top_of_the_other_spin_eV": 2.39}, "structure": {"cell": {"a": 11.319, "b": 11.4, "c": 11.521, "alpha": 61.25, "beta": 60.8, "gamma": 60.7}, "sites": [["Nb", "1a", 0, 0, 0], ["Nb", "1a", 0.0012, 0.0059, 0.4982], ["Nb", "1a", 0.0019, 0.4971, 0.4991], ["Nb", "1a", 0.0141, 0.5006, 0.002], ["Nb", "1a", 0.4806, 0.0195, 0.0043], ["Nb", "1a", 0.4927, 0.4851, 0.9999], ["Nb", "1a", 0.4963, 0.0015, 0.5002], ["Nb", "1a", 0.4977, 0.4996, 0.5035], ["P", "1a", 0.0683, 0.8157, 0.8059], ["P", "1a", 0.1912, 0.6936, 0.1906], ["P", "1a", 0.2078, 0.3766, 0.7129], ["P", "1a", 0.2161, 0.2069, 0.3772], ["P", "1a", 0.2991, 0.8035, 0.294], ["P", "1a", 0.3166, 0.0535, 0.8149], ["P", "1a", 0.3895, 0.704, 0.7127], ["P", "1a", 0.6071, 0.2972, 0.2896], ["P", "1a", 0.6825, 0.6905, 0.9395], ["P", "1a", 0.6829, 0.9431, 0.1858], ["P", "1a", 0.6981, 0.1972, 0.7114], ["P", "1a", 0.7886, 0.6201, 0.2916], ["P", "1a", 0.7921, 0.7953, 0.6141], ["P", "1a", 0.8105, 0.3068, 0.8109], ["P", "1a", 0.9298, 0.1909, 0.1902], ["O", "1a", 0.0123, 0.0766, 0.1217], ["O", "1a", 0.0762, 0.806, 0.1228], ["O", "1a", 0.0845, 0.8786, 0.6502], ["O", "1a", 0.1116, 0.3402, 0.4256], ["O", "1a", 0.1169, 0.1171, 0.4342], ["O", "1a", 0.1213, 0.4545, 0.8184], ["O", "1a", 0.1296, 0.4033, 0.6238], ["O", "1a", 0.1317, 0.6142, 0.3426], ["O", "1a", 0.1522, 0.4872, 0.0333], ["O", "1a", 0.1525, 0.8817, 0.383], ["O", "1a", 0.2017, 0.997, 0.8543], ["O", "1a", 0.2266, 0.7471, 0.8112], ["O", "1a", 0.2431, 0.2143, 0.8063], ["O", "1a", 0.2683, 0.781, 0.1868], ["O", "1a", 0.2974, 0.5984, 0.1021], ["O", "1a", 0.2999, 0.2321, 0.2293], ["O", "1a", 0.314, 0.1202, 0.4731], ["O", "1a", 0.3446, 0.1756, 0.0039], ["O", "1a", 0.3516, 0.4036, 0.6217], ["O", "1a", 0.3686, 0.6613, 0.3848], ["O", "1a", 0.3907, 0.8973, 0.2028], ["O", "1a", 0.3954, 0.9722, 0.9189], ["O", "1a", 0.4065, 0.6169, 0.637], ["O", "1a", 0.4207, 0.8422, 0.6069], ["O", "1a", 0.4254, 0.0501, 0.6691], ["O", "1a", 0.4574, 0.3737, 0.9732], ["O", "1a", 0.4752, 0.6354, 0.8089], ["O", "1a", 0.5217, 0.3704, 0.1924], ["O", "1a", 0.5627, 0.6341, 0.9973], ["O", "1a", 0.5762, 0.9484, 0.332], ["O", "1a", 0.5779, 0.1573, 0.3922], ["O", "1a", 0.5885, 0.3819, 0.3687], ["O", "1a", 0.6054, 0.0213, 0.0813], ["O", "1a", 0.61, 0.1001, 0.8038], ["O", "1a", 0.6259, 0.3397, 0.623], ["O", "1a", 0.644, 0.5955, 0.3865], ["O", "1a", 0.6437, 0.811, 0.9863], ["O", "1a", 0.6839, 0.8765, 0.5352], ["O", "1a", 0.702, 0.7672, 0.7701], ["O", "1a", 0.7065, 0.4016, 0.9008], ["O", "1a", 0.7337, 0.218, 0.8162], ["O", "1a", 0.7542, 0.7821, 0.1958], ["O", "1a", 0.7698, 0.2564, 0.1899], ["O", "1a", 0.7986, 0.9998, 0.144], ["O", "1a", 0.8228, 0.5746, 0.951], ["O", "1a", 0.8432, 0.1222, 0.6178], ["O", "1a", 0.8659, 0.3884, 0.6588], ["O", "1a", 0.8678, 0.5411, 0.1878], ["O", "1a", 0.8707, 0.5948, 0.3768], ["O", "1a", 0.8796, 0.8863, 0.5718], ["O", "1a", 0.8903, 0.6568, 0.5815], ["O", "1a", 0.9184, 0.131, 0.3446], ["O", "1a", 0.9276, 0.1952, 0.8761], ["O", "1a", 0.9848, 0.9274, 0.8779], ["O", "1a", 0.9956, 0.306, 0.1094], ["O", "1a", 0.9971, 0.7058, 0.8777]], "relaxed_in": "r²SCAN", "starting_structure": "a calculated one from the Materials Project"}, "ground_state": {"method": "r²SCAN", "program": "dft", "energy_above_hull_meV_per_atom": 26, "magnetic_order": "ferromagnetic"}, "notes_on_the_results": {"notes": ["Holes, whose edge lies at the zone-boundary point k = (0.5, 0.5, 0): 3.09 mₑ along a, 14.8 along [01−1] and 810 along [1−1−1], with a harmonic mean of 7.65. Their density-of-states mass, that of one band with both spins which would hold as many carriers as all their valleys do, is 4.26 mₑ. At the edge's own wavevector, the next band of its spin lies 0.21 eV lower. Among the states within 0.1 eV of the edge, that vertical distance falls to about 0.10 eV. The other spin's edge lies about 2.39 eV lower.", "HSE06 puts the conduction bottom at Γ, so the electrons' masses may differ from these.", "The gap of these bands, 0.21 eV, is well under HSE06's, 1.26, but HSE06 can overstate the gaps of such compounds, so either may be the nearer.", "The real crystal may be a metal, without these band edges.", "The remaining notes are on the crystal's structure and ground state.", "The crystal's relaxation began in space group R3 with 79 atoms in the primitive cell, and didn't keep that symmetry.", "Without a U, the gap in r²SCAN of a compound with moments on an open d shell can be several times too narrow."], "on_the_method": {"known_error": "We have no test on magnets or on bands as narrow as its electrons' and holes', whose masses depend strongly on the functional, and whose real carriers often hop as small polarons."}}, "run_times": {"this_property": ["r²SCAN single point with band energies, 5 runs (79 atoms, 48 k-points, spin-polarised): from 3.4 min (bands at 26 k-points) to 36 min (bands at 320 k-points) on 16 vCPUs, summing to 99 min.", "BoltzTraP2, band interpolation and Boltzmann transport (79 atoms, 17 bands, 465 irreducible k-points): 4 s on 4 vCPUs (AMD EPYC).", "Together these used 26 vCPU-hours."]}}